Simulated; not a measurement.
{"formula": "CdZnO2", "space_group": "Cmc2_1", "property": "piezoelectric response", "method": {"name": "r²SCAN, from the Berry phases and stresses of strained cells, the Born charges and the vibrations at Γ, at 0 K", "program": "dft", "known_error": "In our tests of r²SCAN on three crystals like wurtzite, d₃₃ was 2 to 20% from the measured one, and a soft crystal's coefficients, or those whose electrons' and atoms' parts largely cancel, can be much further off."}, "notes": ["The coefficients are the independent ones of one domain, in Voigt's notation, with x along a and y in the plane of a and b. e is for a held strain, and d for a free crystal. Both change sign in the inverted crystal.", "The remaining notes are on the crystal's structure and ground state.", "The gap of an oxide of Zn, Cd, In or tetravalent Sn in r²SCAN is often half the real one."], "caution": "The crystal's structure or ground state is in some doubt; see the notes after the results.", "structure": {"cell": {"a": 3.14, "b": 12.606, "c": 5.212}, "sites": [["Cd", "4a", 0, 0.0574, 0], ["Zn", "4a", 0, 0.3102, 0.0105], ["O", "4a", 0, 0.1972, 0.7433], ["O", "4a", 0, 0.4431, 0.8145]], "relaxed_in": "r²SCAN", "starting_structure": "a calculated one from the Alexandria database"}, "values": {"largest_longitudinal_e_C_per_m2": 1.03, "largest_longitudinal_d_pC_per_N": 10.7, "largest_shear_d_pC_per_N": 20.2, "size_of_hydrostatic_d_pC_per_N": 1.2, "largest_longitudinal_g_mV_m_per_N": 83.9, "largest_thickness_coupling_k2_percent": 4.6, "largest_shear_thickness_coupling_k2_percent": 14.5, "largest_clamped_film_e31f_C_per_m2": 1.29, "largest_harvesting_figure_GPa": 14.1, "e_C_per_m2": {"e15": 0.77, "e24": -1.0, "e31": 0.68, "e32": -0.75, "e33": 0.14}, "d_pC_per_N": {"d15": 20.2, "d24": -19.6, "d31": 4.9, "d32": -10.1, "d33": 4.1}, "elastic_constants_GPa": {"C11": 223, "C12": 82.4, "C13": 106, "C22": 165, "C23": 128, "C33": 224, "C44": 50.9, "C55": 38.3, "C66": 12.3}}, "ground_state": {"method": "r²SCAN", "program": "dft", "energy_above_hull_meV_per_atom": 70, "magnetic_order": "none"}, "notes_on_the_results": {"notes": ["The longitudinal e is largest in size along (x, y, z) = (0.00, 0.83, 0.56), at −1.03 C/m². Of that, +0.67 comes from the electrons with the atoms held, and −1.70 from the atoms' shifts, to which the vibration at 326 cm⁻¹ (80% O and 15% Zn, by kinetic energy) gives −1.09.", "A plate's most nearly longitudinal thickness vibration has a coupling k² of up to 4.6%, with the plate's normal along (x, y, z) = (0.00, 0.87, 0.50). Along it, the static permittivity with the cell held is 12.7, and the stiffness against stretching is 193 GPa. A shear thickness vibration's k² is up to 14.5%, with the normal along b. Its motion is along (x, y, z) = (0.00, 0.00, 1.00), with an e of 1.00 C/m² in size and a stiffness at zero field of 50.9 GPa. The static permittivity along that normal is 13.1.", "In a film that its substrate holds in the plane, the transverse coefficient e₃₁,f, which is the charge on its faces for a stretch in the plane, is up to 1.29 C/m² in size, with the film's normal along (x, y, z) = (0.00, 0.85, 0.53). With that normal, e₃₁,f is +1.29 C/m² for a stretch along (x, y, z) = (0.00, −0.53, 0.85), against +0.83 for one across that. Of the +1.29, −0.83 comes from the electrons with the atoms held, and +2.12 from the atoms' shifts, to which the vibration at 326 cm⁻¹ (80% O and 15% Zn, by kinetic energy) gives +1.64. The harvesting figure e₃₁,f²/ε is up to 14.1 GPa, with the normal along (x, y, z) = (0.00, 0.85, 0.53), where the film's relative permittivity is 13.3.", "In size, the largest longitudinal d is 10.7 pC/N, along (x, y, z) = (0.00, 0.84, 0.54). The largest voltage coefficient g of a plate with electrodes on its faces, which is d over the free crystal's permittivity, both along its normal, is 83.9 mV m/N, along (x, y, z) = (0.75, 0.00, 0.66). The largest shear coefficient of any cut is 20.2 pC/N in size, with the field along a, and the shear in a plane that contains the field. The hydrostatic coefficient, which is the polarisation that an equal pressure on all sides gives, is 1.2 pC/N in size. For a field along the polar axis, in whichever sense gives the larger result, the least of the three principal strain coefficients is −4.9 pC/N.", "The remaining notes are on the crystal's structure and ground state.", "Another structure of this formula, one from Alexandria in space group Pna2_1, lies 29 meV per atom below the crystal."]}, "run_times": {"this_property": ["r²SCAN DFPT Γ-point phonons, permittivity and Born charges with their ground state (8 atoms, 360 k-points, further k-points of its own for the field's response): 2.6 min on 16 vCPUs (Intel Xeon).", "r²SCAN single point with Berry-phase polarisation, 7 runs (8 atoms, 2,025 k-points): 14 to 60 s each on 16 vCPUs, summing to 4.4 min.", "Together these used 1.9 vCPU-hours."]}}